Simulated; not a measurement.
{"formula": "C12H10N2O5Pb", "space_group": "Cc", "property": "Bader charges", "method": {"name": "r²SCAN+rVV10, with Bader's analysis of the density", "program": "our DFT code", "known_error": "In our tests on over 100 crystals, our DFT code's and VASP's mean charges of an element differed by 0.01 e in the median, and by about 0.3 e at most, in perchlorates, where our DFT code's match a calculation with all the electrons."}, "notes": ["Sites are numbered by element in the order of the structure's list, and are given only where an element's atoms differ by 0.05 e or more.", "A Bader charge is not an oxidation state: in a salt it's usually smaller, and in an alloy it also counts how the atoms share the space.", "Our own script averages the atoms' charges, and gives any maximum of the density on a bond between two like atoms of a non-metal or metalloid to those atoms.", "The values leave out spin–orbit coupling.", "The remaining notes are on the crystal's structure and ground state.", "The gap in r²SCAN+rVV10 is typically 20 to 30% too narrow, by our tests."], "values": {"mean_charges_e": {"N": -1.32, "H": 0.2, "Pb": 1.48, "C": 0.46, "O": -1.27}, "charges_of_unlike_sites_e": {"H1": 0.07, "H2": 0.09, "H3": 0.12, "H4": 0.62, "H5": 0.11, "H6": 0.63, "H7": 0.1, "H8": 0.1, "H9": 0.07, "H10": 0.1, "C1": 0.54, "C2": 0.56, "C3": -0.03, "C4": 1.72, "C5": -0.03, "C6": -0.04, "C7": 1.73, "C8": -0.03, "C9": -0.02, "C10": -0.03, "C11": 0.56, "C12": 0.54}, "mean_basin_volumes_Å3": {"N": 14.4, "H": 5.3, "Pb": 22.1, "C": 9.7, "O": 16.5}}, "structure": {"cell": {"a": 10.521, "b": 18.333, "c": 7.085, "beta": 111.18}, "sites": [["N", "4a", 0, 0.0209, 0], ["N", "4a", -0.0217, 0.3271, 0.5323], ["H", "4a", 0.018, 0.1331, 1.003], ["H", "4a", 0.0233, 0.2685, 0.7965], ["H", "4a", 0.0787, 0.2905, 0.1437], ["H", "4a", 0.1435, 0.0199, 0.702], ["H", "4a", 0.1647, 0.1766, 0.7078], ["H", "4a", 0.2297, 0.0787, 0.6473], ["H", "4a", 0.2306, 0.4217, 0.7109], ["H", "4a", 0.2899, 0.3463, 0.2343], ["H", "4a", 0.4654, 0.4103, 0.9709], ["H", "4a", 0.4453, 0.1208, 0.7603], ["Pb", "4a", 0.3646, 0.0718, 0.165], ["C", "4a", -0.0065, 0.3329, 0.3536], ["C", "4a", 0.038, 0.2712, 0.653], ["C", "4a", 0.0682, 0.2832, 0.2888], ["C", "4a", 0.1036, 0.4532, 0.0427], ["C", "4a", 0.1168, 0.2198, 0.6021], ["C", "4a", 0.1328, 0.2258, 0.4158], ["C", "4a", 0.2182, 0.1729, 0.3497], ["C", "4a", 0.2416, 0.4613, 0.2056], ["C", "4a", 0.2919, 0.4695, 0.772], ["C", "4a", 0.324, 0.401, 0.287], ["C", "4a", 0.4219, 0.4635, 0.917], ["C", "4a", 0.4512, 0.4125, 0.4349], ["O", "4a", 0.0244, 0.4927, 0.5022], ["O", "4a", 0.0751, 0.3932, 0.9492], ["O", "4a", 0.2206, 0.0535, 0.7649], ["O", "4a", 0.2495, 0.1905, 0.2001], ["O", "4a", 0.2535, 0.1134, 0.4437]], "relaxed_in": "r²SCAN+rVV10", "starting_structure": "a measured one from the Crystallography Open Database"}, "ground_state": {"method": "r²SCAN+rVV10", "program": "our DFT code", "energy_above_hull_meV_per_atom": 186, "magnetic_order": "none"}, "notes_on_the_results": {"notes": ["The basins leave out 5% of the cell, where the density is under 0.001 electrons per bohr³."]}, "run_times": {"this_property": ["Our DFT code, r²SCAN+rVV10 single point with Bader charges (60 atoms, 60 k-points): 57 s on 16 vCPUs (AMD EPYC)."]}}